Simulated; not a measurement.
{"formula": "Ba5Re3O15F", "space_group": "P6_3cm", "property": "effective masses", "method": {"name": "r²SCAN without spin–orbit coupling or phonons, as the bare bands' conductivity masses, averaged over each edge's carriers at 300 K", "program": "The DFT code and BoltzTraP2 26.3.1"}, "notes": ["A carrier's mass is the harmonic mean over directions.", "The distance to the next band is the least at one k-point, among the states within 0.1 eV of the edge.", "A density-of-states mass gives the effective density of states at 300 K, and can lie under the conductivity mass where a band isn't parabolic.", "Spin–orbit coupling on its heavy atoms can change the masses markedly.", "The remaining notes are on the crystal's structure and ground state.", "The gap in r²SCAN is typically 20 to 30% too narrow, by our tests."], "caution": "Some of these results are doubtful; see the notes after them.", "structure": {"cell": {"a": 10.823, "c": 7.925}, "sites": [["Ba", "4b", "1/3", "2/3", 0], ["Ba", "6c", 0.255, 0, 0.2382], ["Re", "6c", 0.389, 0, 0.7946], ["O", "6c", 0.2899, 0, 0.6212], ["O", "12d", 0.132, 0.5558, 0.2544], ["O", "12d", 0.1324, 0.3867, 0.9355], ["F", "2a", 0, 0, 0.261]], "relaxed_in": "r²SCAN", "starting_structure": "a calculated one from the Open Quantum Materials Database"}, "values": {"electron_mass_mₑ": 20, "electron_masses_by_direction_mₑ": {"in the ab plane": 16, "along c": 42}, "electron_density_of_states_mass_mₑ": 11, "effective_density_of_conduction_states_at_300_K_per_cm3": 8.7e+20, "conduction_bottom_at": "Γ", "distance_to_the_next_conduction_band_eV": 0.0, "hole_mass_mₑ": 13, "hole_masses_by_direction_mₑ": {"in the ab plane": 12, "along c": 14}, "hole_density_of_states_mass_mₑ": 11, "effective_density_of_valence_states_at_300_K_per_cm3": 9.3e+20, "valence_top_at": "K", "distance_to_the_next_valence_band_eV": 0.0}, "ground_state": {"method": "r²SCAN", "program": "dft", "energy_above_hull_meV_per_atom": 0, "magnetic_order": "none"}, "notes_on_the_results": {"on_the_method": {"known_error": "We have no test on bands as narrow as its electrons' and holes', whose masses depend strongly on the functional, and whose real carriers often hop as small polarons."}}, "run_times": {"this_property": ["r²SCAN single point with band energies, 5 runs (48 atoms, 3×3×3 k-mesh): from 27 s (bands at 16 k-points) to 5.4 min (bands at 320 k-points) on 16 vCPUs (AMD EPYC), summing to 12 min.", "BoltzTraP2, band interpolation and Boltzmann transport (48 atoms, 12 bands, 71 irreducible k-points): 3 s on 4 vCPUs (AMD EPYC).", "Together these used 3.2 vCPU-hours."]}}